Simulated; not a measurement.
{"step": "HCOOH* → CHOH* + O*", "covered_by": "Cl*, 6 in the cell, or 6.0 a nm²", "face": "Rh(111)", "about": "Part of a network of reactions for the thermal atomic layer deposition of Rh on itself. The slab was cut from the crystal at rev-vdW-DF2's lattice (a = 3.811 Å), and is 6.6 Å thick, with its lowest 50% of atoms held. In rev-vdW-DF2's tests of this slab with Cl, CO and an adatom, a finer k-mesh than the energies' moved an energy of adsorption by up to 0.01 eV (0.6%), a wider cell (where the site was the same) by 0.04 eV (2.1%), and more held layers by 0.06 eV (3.0%), where the percentages are of those energies' mean size. The clean slab has no moment in rev-vdW-DF2, but r²SCAN+rVV10 has a magnetic state that is 3 meV an atom lower, which isn't used.", "method": "Plane-wave PAW DFT in our DFT code. rev-vdW-DF2 made the structures and vibrations, from starts that learned potentials proposed, and r²SCAN+rVV10, optB88-vdW and RPBE are single points on those structures. optB88-vdW is close kin to rev-vdW-DF2, so their agreement shows little. RPBE has no dispersion, so it binds large fragments too weakly, to the slab and to each other. A star marks what is adsorbed. Energies are electronic, with no zero-point energy unless they say so. PET-MAD ran with D3 dispersion. The slab is Rh64, with its lowest 32 atoms held, in a cell of 1.01 nm² by 25 Å, with a dipole correction. Its k-mesh is 2×2 shifted for structures and 3×3 shifted for energies, which are extrapolated from a Gaussian smearing of 0.2 eV. Each energy had a search for lower electronic states. rev-vdW-DF2's also tested for a magnet, and the other methods have spin only where it found one. In a bond or a structure the slab's atoms are marked (s) and the layer's (l), and z is from the slab's highest atom under the layer alone. Atoms count as bonded within 1.22 times the sum of their covalent radii plus 0.1 Å, and hollows of different stacking aren't told apart. Wavenumbers are with the slab held still, so by the reduced mass the stretch of a bond to one of its atoms is too low, by up to about half where that atom is much the lighter. The layer is held still too, so the stretch of a heavy atom's bond to one of its light atoms can be several times too low. The layer's copies are spectators, and whatever the equation names is added to them. Every structure has that same count, which stay whole on the slab but are arranged anew, and its energy is taken against the layer alone, as its own search arranged it, which needn't be the lowest way. What is added can squeeze the spectators into the rest of a small cell, which can cost more than on a wide face at this coverage. Only a metal atom that is added, bare or in a complex, may bond to spectators, and not if one of its ligands is their like. Any other bond to one counts as another species, and so as another step. Whether such a layer would form, or last at a process's temperature, isn't tested here. Each reactant and product is at its lowest found, in a cell of its own with the whole layer.", "the_layer_alone_in_rev-vdW-DF2": {"copies_by_their_bonds": {"Cl to 3 Rh": 4, "Cl to 2 Rh": 2}}, "search": "The learned potential PET-MAD began 18 scans and 40 guesses with the bonds half made, tried tops in 64 further arrangements of the spectators, and refined the lowest. DFT tried 3 of its lowest paths, and a lower one may exist. Moves between sites, of the spectators too, are taken to be faster than the step.", "known_errors": ["Against 15 barriers of small molecules on Ru, Rh, Ir and NiAl, derived from measurements (three are those of functionals that match molecular beams, one of them RPBE), the mean absolute error was 0.41 eV (46% of the mean size) in rev-vdW-DF2, 0.50 (55%) in r²SCAN+rVV10, 0.35 (39%) in optB88-vdW and 0.16 (18%) in RPBE. On average rev-vdW-DF2 put the 7 from the gas 0.56 eV (77%) too low, the 5 splittings on the surface 0.29 eV (31%) too low and the 3 recombinations 0.28 eV (22%) too high. In rev-vdW-DF2, 29 differences between them of over 0.2 eV (0.87 on average) were 58% off, and 86% had the right sign. So rev-vdW-DF2 missed our pass mark (0.2 eV and 25%, with differences under 50% off and 85% right in sign). RPBE met it. Trends between faces are barely tested. No measured case had a halogen, a precursor or a large ligand, or was on Mo or a silicide.", "That check is of clean faces. Among spectators only two values were checked, water's binding among O on Ru and CO's barrier to burning among O on Rh (with 0.44 of a layer, against the measured 0.5), and the mean absolute error was 0.18 eV (20% of the mean size) in rev-vdW-DF2, 0.33 (37%) in r²SCAN+rVV10, 0.18 (21%) in optB88-vdW and 0.27 (30%) in RPBE. These are too few for a pass.", "A lower arrangement may exist. A fragment that is no step's reactant has seldom had such a start.", "Of 161 random states and tops on covered faces, a search twice as long from another seed found one lower by over 0.1 eV for 29 (18%), by 1.12 eV at most, and only a higher one for 25. It found one for 1 of the 2 that had none.", "In 14 random cases with no spin in the narrower cells, VASP's r²SCAN+rVV10 gave the saddles' heights over their two ends within 0.008 eV of this program's on average (1.0% of their mean size), and 0.04 eV at worst."], "outcome": "The top is a saddle that was converged on DFT's forces, with a negative curvature along its mode. DFT relaxations from its two sides gave the structures before and after it. Those could stop at 0.05 eV/Å, so either may be a shelf and no true minimum.", "top_above_the_reactants_eV": {"covered": {"rev-vdW-DF2": 1.57, "r²SCAN+rVV10": 1.71, "optB88-vdW": 1.56, "RPBE": 1.77, "range": "0.21 eV, 13% of their mean size (0.15 eV without RPBE)"}, "clean": {"rev-vdW-DF2": 1.03, "r²SCAN+rVV10": 1.04, "optB88-vdW": 1.04, "RPBE": 1.3}}, "top_above_the_free_molecule_eV": {"covered": {"rev-vdW-DF2": 0.88, "r²SCAN+rVV10": 0.78, "optB88-vdW": 0.78, "RPBE": 1.9, "range": "1.12 eV, 103% of their mean size (0.10 eV without RPBE)", "signs": "agree"}, "clean": {"rev-vdW-DF2": 0.29, "r²SCAN+rVV10": 0.11, "optB88-vdW": 0.27, "RPBE": 1.21}}, "top_above_the_products_eV": {"covered": {"rev-vdW-DF2": 0.75, "r²SCAN+rVV10": 0.87, "optB88-vdW": 0.76, "RPBE": 0.82, "range": "0.12 eV, 15% of their mean size (0.12 eV without RPBE)"}, "clean": {"rev-vdW-DF2": 0.84, "r²SCAN+rVV10": 0.92, "optB88-vdW": 0.81, "RPBE": 0.82}}, "reaction_energy_eV": {"covered": {"rev-vdW-DF2": 0.82, "r²SCAN+rVV10": 0.84, "optB88-vdW": 0.8, "RPBE": 0.96, "range": "0.16 eV, 19% of their mean size (0.04 eV without RPBE)", "signs": "agree"}, "clean": {"rev-vdW-DF2": 0.19, "r²SCAN+rVV10": 0.12, "optB88-vdW": 0.23, "RPBE": 0.47}}, "rise_of_the_top_from_the_clean_face_eV": {"rev-vdW-DF2": 0.59, "r²SCAN+rVV10": 0.67, "optB88-vdW": 0.51, "RPBE": 0.69, "range": "0.18 eV, 29% of their mean size (0.16 eV without RPBE)", "signs": "agree"}, "rates": {"about": "By transition-state theory, at kT/h over the highest in free energy of the top and the two sides, with no tunnelling, diffusion or count of equivalent paths. Where two fragments meet, a constant is per site, and is to be multiplied by both coverages. The adsorbate's atoms vibrate harmonically on a rigid slab, with imaginary modes and those under 50 cm⁻¹ raised to that, which understates the entropy of what is loosely bound. They leave out the layer's own vibrations and the entropy of its arrangements.", "°C": [200, 300, 400], "forward": {"rev-vdW-DF2_zero_point_change_to_the_top_eV": -0.06, "rev-vdW-DF2_prefactor_over_the_top_at_300_°C_per_s": "6.7e+11", "log10_rate_constant_per_s": {"rev-vdW-DF2": [-4.3, -1.4, 0.5], "r²SCAN+rVV10": [-5.7, -2.6, -0.5], "optB88-vdW": [-4.2, -1.4, 0.6], "RPBE": [-6.4, -3.2, -1.0], "range": [2.2, 1.8, 1.6], "range_without_RPBE": [1.5, 1.2, 1.1]}}, "backward": {"rev-vdW-DF2_zero_point_change_to_the_top_eV": -0.02, "rev-vdW-DF2_prefactor_over_the_top_at_300_°C_per_s": "2.0e+12", "log10_rate_constant_per_s": {"rev-vdW-DF2": [4.5, 5.9, 6.9], "r²SCAN+rVV10": [3.3, 4.9, 6.0], "optB88-vdW": [4.4, 5.8, 6.8], "RPBE": [3.8, 5.3, 6.4], "range": [1.2, 1.0, 0.9], "range_without_RPBE": [1.2, 1.0, 0.9]}}, "from_the_gas": {"about": "Of an ideal gas that is trapped at every collision, and then either leaves or takes this step, on 15 sites a nm². It assumes a free way to where the path begins, which may be a ready hole in the layer, so the real chance may be orders of magnitude lower.", "collisions_per_site_and_s_at_10_Pa": [12000.0, 11000.0, 10000.0], "log10_chance_per_collision_if_the_way_in_is_free": {"rev-vdW-DF2": [-14.2, -12.6, -11.3], "r²SCAN+rVV10": [-13.2, -11.7, -10.6], "optB88-vdW": [-13.2, -11.7, -10.6], "RPBE": [-25.1, -21.5, -19.0], "range": [11.9, 9.8, 8.4], "range_without_RPBE": [1.0, 0.9, 0.7]}}}, "in_rev-vdW-DF2": {"apart": {"HCOOH*": "O to 1 Rh", "CHOH*": "C to 1 Rh", "O*": "O to 3 Rh"}, "along_the_path": {"before": {"eV_against_the_top_on_the_structures_mesh": -1.34, "parting_O1–C2_Å": 1.23, "bonded": "O to 1 Rh"}, "top": {"eV_against_the_top_on_the_structures_mesh": 0.0, "parting_O1–C2_Å": 2.07, "bonded": "O to 2 Rh; C to 1 Rh"}, "after": {"eV_against_the_top_on_the_structures_mesh": -0.52, "parting_O1–C2_Å": 3.08, "bonded": "O to 3 Rh; C to 1 Rh"}}, "at_the_top": {"bonds_to_the_slab_Å": {"O1–Rh(s)": [1.96, 2.0], "C2–Rh(s)": [1.97]}, "own_bonds_Å": {"C2–H3": 1.1, "C2–O4": 1.29, "O4–H5": 1.01}, "bader_charge_e": -0.44, "bader_charges_e": {"O1": -0.71, "C2": 0.7, "H3": 0.09, "O4": -1.1, "H5": 0.59}, "work_function_eV": {"the_layer_alone": 5.45, "with_it": 5.71}, "wavenumbers_cm-1": "289i 112 200 262 303 351 507 530 721 959 1210 1316 1374 2858 2991", "to_the_nearest_spectators_Å": ["H5–Cl(l) 1.92", "H3–Cl(l) 2.82", "O1–Cl(l) 3.30"], "structure_Å": "O1 0.00 0.00 1.50; C2 -0.21 2.00 2.02; H3 -1.24 1.79 2.35; O4 0.56 2.21 3.03; H5 1.52 2.44 2.77; Rh(s) -1.23 0.04 -0.02; Rh(s) 1.38 0.09 0.05; Rh(s) 0.09 2.42 0.11; Cl(l) 3.35 2.71 2.26; Cl(l) -3.99 1.46 1.85; Cl(l) -1.16 -3.08 1.83"}}, "notes": ["In RPBE the reactant lies above the free molecule at this structure, so barriers and rates from that state mean little there."], "doubts": ["Some of these results are doubtful; see the notes after them."], "notes_on_the_results": {"doubts": ["In rev-vdW-DF2 1 of 5 starts of HCOOH* on the clean face didn't stay as they were. The lowest of those became COOH* + H*, 0.43 eV below the given state, which may be short-lived."]}, "run_times": ["a search for a fragment's layers with the learned potential PET-MAD (80 atoms): 1,320 s on 16 vCPUs (AMD EPYC).", "anneals by molecular dynamics, and relaxations with a learned potential, and not DFT (70 atoms): 82 s on one shared H100.", "relaxations with a learned potential, and not DFT (70 atoms): 1 s on one shared H100.", "rev-vdW-DF2 relaxation of a slab in our DFT code, 4 runs (70 atoms): 43 to 54 s each on 16 vCPUs (AMD EPYC).", "rev-vdW-DF2 single point on a slab in our DFT code, with a search for lower electronic states, 4 runs (70 to 75 atoms): 23 to 1,003 s each on 16 vCPUs (AMD EPYC, Intel Xeon).", "a search for a fragment's poses with the learned potential PET-MAD (69 atoms): 564 s on 16 vCPUs (AMD EPYC).", "a search for a step's saddles with the learned potential PET-MAD, 2 runs (69 to 75 atoms): 358 to 1,596 s each on 16 vCPUs (AMD EPYC).", "a search for a fragment's poses among spectators with the learned potential PET-MAD (75 atoms): 497 s on 16 vCPUs (AMD EPYC).", "rev-vdW-DF2 search for a saddle and its ends in our DFT code, with the learned potential PET-MAD choosing the steps (75 atoms): 1,176 s on 16 vCPUs (AMD EPYC).", "r²SCAN+rVV10 single point on a slab in our DFT code, with a search for lower electronic states, 2 runs (70 to 75 atoms): 138 to 424 s each on 16 vCPUs (AMD EPYC, Intel Xeon).", "optB88-vdW single point on a slab in our DFT code, with a search for lower electronic states, 2 runs (70 to 75 atoms): 42 to 66 s each on 16 vCPUs (AMD EPYC).", "RPBE single point on a slab in our DFT code, with a search for lower electronic states, 2 runs (70 to 75 atoms): 34 to 42 s each on 16 vCPUs (AMD EPYC).", "rev-vdW-DF2 force constants of an adsorbate by finite differences in our DFT code (75 atoms): 1,404 s on 16 vCPUs (Intel Xeon)."]}